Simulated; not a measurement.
{"formula": "VCrCo", "space_group": "P4/nmm", "property": "Bader charges", "method": {"name": "r²SCAN, with Bader's analysis of the density", "program": "our DFT code", "known_error": "In our tests on over 100 crystals, our DFT code's and VASP's mean charges of an element differed by 0.01 e in the median, and by about 0.3 e at most, in perchlorates, where our DFT code's match a calculation with all the electrons."}, "notes": ["A Bader charge is not an oxidation state: in a salt it's usually smaller, and in an alloy it also counts how the atoms share the space.", "Our own script averages the atoms' charges, and gives any maximum of the density on a bond between two like atoms of a non-metal or metalloid to those atoms.", "Electrons between the atoms, as in an electride, count as an atom's unless the density has a maximum there.", "The remaining notes are on the crystal's structure and ground state.", "r²SCAN puts the magnetic metals Cr, Fe and Co too low in energy beside many of their compounds, so one that has been made can seem unstable, most of all where that element is among its competing phases.", "r²SCAN can give a metal moments that are too large, or that the real one lacks, and can choose the wrong order."], "values": {"mean_charges_e": {"V": 0.75, "Cr": -0.17, "Co": -0.58}, "mean_basin_volumes_Å3": {"V": 10.5, "Cr": 12.9, "Co": 13.1}}, "structure": {"origin_choice": 2, "cell": {"a": 2.912, "c": 8.61}, "sites": [["V", "2c", 0.25, 0.25, 0.2402], ["Cr", "2c", 0.25, 0.25, 0.5836], ["Co", "2c", 0.25, 0.25, 0.9156]], "relaxed_in": "r²SCAN", "starting_structure": "a calculated one from the Alexandria database"}, "ground_state": {"method": "r²SCAN", "program": "our DFT code", "energy_above_hull_meV_per_atom": 71, "magnetic_order": "antiferromagnetic"}, "run_times": {"this_property": ["Our DFT code, r²SCAN single point with Bader charges (12 atoms, 576 k-points, spin-polarised): 24 s on 16 vCPUs (AMD EPYC)."]}}